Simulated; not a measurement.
{"formula": "LaGeBO5", "space_group": "P3_1", "property": "surface energy and band edges", "of": {"face": "(2 0 -2 1)", "terminations": ["GeO (out of LaGe2BO4), with O at 0.59 Å and O at 0.67 Å beneath it as cut", "O, with LaGeBO3 (out of LaGe2BO4) at 0.36 Å and O at 0.76 Å beneath it as cut"]}, "method": {"name": "r²SCAN on a slab", "program": "dft"}, "notes": ["The cut isn't flat, but goes round some atoms.", "The slab's two sides differ, so its energy and stress are their means, and any pair of numbers is in the order of the terminations.", "The slab is bare and stoichiometric. A learned potential (PET-OMat) chose its cut.", "The remaining notes are on the crystal's structure and ground state.", "The gap in r²SCAN is typically 20 to 30% too narrow, by our tests."], "caution": "Some of these results are doubtful; see the notes after them.", "structure": {"cell": {"a": 7.016, "c": 6.866}, "sites": [["La", "3a", 0.0017, 0.412, 0], ["Ge", "3a", 0.4207, 0.006, 0.167], ["B", "3a", 0.0144, 0.8992, 0.9736], ["O", "3a", 0.0137, 0.0571, 0.11], ["O", "3a", 0.1394, 0.6126, 0.6728], ["O", "3a", 0.1549, 0.3479, 0.3452], ["O", "3a", 0.3266, 0.1419, 0.3257], ["O", "3a", 0.5478, 0.3897, 0.6564]], "relaxed_in": "r²SCAN", "starting_structure": "a measured one from the Crystallography Open Database", "slab": {"atoms": 144, "thickness_A": 16.7, "surface_cell": {"a": 7.02, "b": 15.42, "gamma": 103.1}}}, "values": {"mean_surface_energy_J_per_m2": null, "ionisation_energy_eV": null, "electron_affinity_eV": null}, "ground_state": {"method": "r²SCAN", "program": "dft", "energy_above_hull_meV_per_atom": 0, "magnetic_order": "none"}, "notes_on_the_results": {"notes": ["As cut, the slab has an electric field inside, from a polar cut or from charge that passes between its sides, and it wasn't relaxed. Another termination of this face needn't have one. Such a field tilts a slab's levels, and makes its energy depend on its thickness. So its figures are unreliable, and none is given as a value.", "The cut breaks 8.5 La–O (2.41 to 2.73 Å), 3.8 B–O (1.45 to 1.51 Å) and 2.8 Ge–O (1.72 to 1.78 Å) bonds per nm², for the two new faces together."], "on_the_method": {"known_error": "None applies, since it gives no value."}}, "run_times": {"this_property": ["The learned potential PET-OMat, first guess at the structure, which DFT may not use (24 atoms): 11 s on 4 vCPUs (AMD EPYC).", "The learned potential PET-OMat, screening and relaxations of candidate slabs, 4 runs (at most 128 atoms): from 3.0 min (1 face) to 9.8 min (13 faces) on 16 vCPUs, summing to 20 min.", "r²SCAN single point, 22 runs: from 11 s (24 atoms, 54 k-points) to 11 min (144 atoms, 32 k-points, cell with vacuum) on 16 vCPUs (AMD EPYC), summing to 68 min.", "r²SCAN single point, 3 runs (24 atoms): from 25 s (36 k-points) to 29 s (42 k-points) on 4 vCPUs (AMD EPYC), summing to 80 s.", "r²SCAN relaxation in a fixed cell, 4 runs (cell with vacuum): from 41 s (48 atoms, 9 k-points, 7 steps) to 8.1 min (144 atoms, 6 k-points, 17 steps) on 16 vCPUs (AMD EPYC), summing to 12 min.", "r²SCAN single point with band energies, 2 runs (cell with vacuum): 85 s (72 atoms, 9 k-points, bands at 20 k-points) and 5.6 min (144 atoms, 6 k-points, bands at 17 k-points) on 16 vCPUs (AMD EPYC).", "r²SCAN single point with band energies, 2 runs (24 atoms, bands at 1 k-point): 12 s (18 k-points) and 15 s (3×3×3 k-mesh) on 4 vCPUs (AMD EPYC).", "HSE06 single point with band energies (24 atoms, 18 k-points, bands at 2 k-points): 27 s on 16 vCPUs (AMD EPYC).", "HSE06 single point (48 atoms, 4 k-points, cell with vacuum): 17 min on 16 vCPUs (AMD EPYC).", "Together these used 33 vCPU-hours.", "These runs were for 6 cuts of its faces together."]}}